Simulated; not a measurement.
{"step": "Zr(CH3CH(CH2)CH3)Cp2Cl* → Zr(CH3C(CH2)CH3)Cp2Cl* + H*", "abbreviations": {"CH3CH(CH2)CH3": "isobutyl, C4H9", "Cp": "cyclopentadienyl, C5H5"}, "face": "D0₂₃-ZrAl₃(110)", "about": "Part of a network of reactions for the thermal atomic layer deposition of ZrAl3 on itself. The slab was cut from the crystal at rev-vdW-DF2's lattice (a = 4.007, c = 17.296 Å), and is 8.6 Å thick, with its lowest 57% of atoms held and Al outermost. In rev-vdW-DF2 it had the lowest surface energy of 26 endings of 5 low-index faces that aren't polar, each in its smallest cell, at chemical potentials midway between those of the film's equilibria with its two neighbouring solids. In rev-vdW-DF2's tests of this slab with Cl, CO and an adatom, a finer k-mesh than the energies' moved an energy of adsorption by up to 0.03 eV (1.9%), a wider cell (where the site was the same) by 0.01 eV (0.7%), and more held layers by 0.05 eV (3.6%), where the percentages are of those energies' mean size. The film is taken to be this form of the crystal, though it may grow in another, or be amorphous.", "method": "Plane-wave PAW DFT in our DFT code. rev-vdW-DF2 made the structures and vibrations, from starts that learned potentials proposed, and r²SCAN+rVV10, optB88-vdW and RPBE are single points on those structures. optB88-vdW is close kin to rev-vdW-DF2, so their agreement shows little, and RPBE has no dispersion, so it binds large fragments too weakly. A star marks what is adsorbed. Each fragment is alone in its cell on a clean face, where a film that grows is crowded and rough. Energies are electronic, with no zero-point energy unless they say so. The slab is Al110Zr30, with its lowest 80 atoms held, in a cell of 2.45 nm² by 30 Å, with a dipole correction. Its k-mesh is 2×2 shifted for structures and 2×2 shifted for energies, which are extrapolated from a Gaussian smearing of 0.2 eV. Each energy had a search for lower electronic states. rev-vdW-DF2's also tested for a magnet, and the other methods have spin only where it found one. Wavenumbers are with the slab held still, so by the reduced mass the stretch of a bond to one of its atoms is too low, by up to about half where that atom is much the lighter. Reactants and products are each at their lowest found, and apart, from runs that aren't among those timed here. Atoms count as bonded within 1.22 times the sum of their covalent radii plus 0.1 Å, and hollows of different stacking aren't told apart.", "search": "The learned potential PET-MAD began 18 scans and 40 guesses with the bonds half made, and refined the lowest, which it also tried at 24 other places. Another learned potential climbed from 32 copies of the lowest tops. DFT tried 5 of the lowest paths, and a lower one may exist. Moves between sites and conformers are taken to be faster than the step. One calculator jumped between all these structures, which is the likely cause of any warning on its trajectory's energy.", "known_errors": ["Against 15 barriers of small molecules on Ru, Rh, Ir and NiAl, derived from measurements (three are those of functionals that match molecular beams, one of them RPBE), the mean absolute error was 0.41 eV (46% of the mean size) in rev-vdW-DF2, 0.50 (55%) in r²SCAN+rVV10, 0.35 (39%) in optB88-vdW and 0.16 (18%) in RPBE. On average rev-vdW-DF2 put the 7 from the gas 0.56 eV (77%) too low, the 5 splittings on the surface 0.29 eV (31%) too low and the 3 recombinations 0.28 eV (22%) too high. In rev-vdW-DF2, 29 differences between them of over 0.2 eV (0.87 on average) were 58% off, and 86% had the right sign. So rev-vdW-DF2 missed our pass mark (0.2 eV and 25%, with differences under 50% off and 85% right in sign). RPBE met it. Trends between faces are barely tested. No measured case had a halogen, a precursor or a large ligand, or was on Mo or a silicide.", "In all 26 whole reactions that were checked against tabulated enthalpies (of metal halides, carbonyls and RuO₄), all four methods put the way from the gaseous precursor to the film too far uphill, by a mean 1.6 to 1.9 eV a molecule (47% to 57% of the mean size). Their spread doesn't show this error, and how it's shared among the steps is unknown.", "A random 162 steps were searched again on PET-MAD alone, about three times as hard and from another seed. In rev-vdW-DF2 its top was over 0.1 eV lower (about 14% of a typical barrier) in 24, and that much higher in 11. Only 10 of the lower ones were converged saddles that lead to the products, and those were at most 0.5 eV lower.", "As a test of the program alone, VASP made r²SCAN+rVV10 single points on the same structures for 1099 steps of smaller fragments without spin. Its barriers differed from our DFT code's by a mean 0.004 eV (0.6% of their mean size), and by at most 0.03."], "outcome": "The top is a saddle that was converged on DFT's forces, with a negative curvature along its mode. DFT relaxations from its two sides gave the structures before and after it. Those could stop at 0.05 eV/Å, so either may be a shelf and no true minimum.", "top_above_the_reactants_eV": {"rev-vdW-DF2": 1.12, "r²SCAN+rVV10": 1.16, "optB88-vdW": 1.1, "RPBE": 1.23, "range": "0.13 eV, 11% of their mean size (0.06 eV without RPBE)"}, "reaction_energy_eV": {"rev-vdW-DF2": 0.02, "r²SCAN+rVV10": 0.02, "optB88-vdW": 0.04, "RPBE": 0.37, "range": "0.35 eV, 311% of their mean size (0.02 eV without RPBE)", "signs": "too near zero to tell"}, "rates": {"about": "By transition-state theory, at kT/h over the highest in free energy of the top and the two sides, with no tunnelling, diffusion or count of equivalent paths. Where two fragments meet, a constant is per site, and is to be multiplied by both coverages. The adsorbate's atoms vibrate harmonically on a rigid slab, with imaginary modes and those under 50 cm⁻¹ raised to that, which understates the entropy of what is loosely bound.", "°C": [200, 300, 400], "forward": {"rev-vdW-DF2_zero_point_change_to_the_top_eV": -0.18, "rev-vdW-DF2_prefactor_over_the_top_at_300_°C_per_s": "5.1e+12", "log10_rate_constant_per_s": {"rev-vdW-DF2": [2.6, 4.4, 5.8], "r²SCAN+rVV10": [2.2, 4.1, 5.5], "optB88-vdW": [2.8, 4.6, 5.9], "RPBE": [1.4, 3.4, 4.9], "range": [1.4, 1.2, 1.0], "range_without_RPBE": [0.6, 0.5, 0.4]}}, "backward": {"rev-vdW-DF2_zero_point_change_to_the_top_eV": -0.05, "rev-vdW-DF2_prefactor_over_the_top_at_300_°C_per_s": "2.0e+14", "log10_rate_constant_per_s": {"rev-vdW-DF2": [3.0, 5.1, 6.6], "r²SCAN+rVV10": [2.7, 4.8, 6.3], "optB88-vdW": [3.4, 5.4, 6.8], "RPBE": [5.6, 7.2, 8.4], "range": [2.9, 2.4, 2.1], "range_without_RPBE": [0.7, 0.6, 0.5]}}}, "in_rev-vdW-DF2": {"apart": {"Zr(CH3CH(CH2)CH3)Cp2Cl*": "Cl to 1 Al", "Zr(CH3C(CH2)CH3)Cp2Cl*": "C to 1 Al; Cl to 1 Al", "H*": "H to 2 Al"}, "along_the_path": {"before": {"eV_against_the_top_on_the_structures_mesh": -1.04, "parting_C5–H6_Å": 1.12, "bonded": "Cl to 1 Al"}, "top": {"eV_against_the_top_on_the_structures_mesh": 0.0, "parting_C5–H6_Å": 1.95, "bonded": "H to 1 Al; Cl to 1 Al"}, "after": {"eV_against_the_top_on_the_structures_mesh": -0.7, "parting_C5–H6_Å": 2.85, "bonded": "C to 1 Al; H to 2 Al; Cl to 1 Al"}}, "at_the_top": {"bonds_to_the_slab_Å": {"H6–Al(s)": [1.64], "Cl35–Al(s)": [2.43]}, "own_bonds_Å": {"Zr1–C2": 2.5, "C2–C5": 1.4, "C5–C7": 1.5, "C5–C11": 1.5, "Zr1–C15": 2.46, "Zr1–C17": 2.49, "C15–C17": 1.43, "Zr1–C19": 2.55, "C17–C19": 1.42, "Zr1–C21": 2.55, "C19–C21": 1.41, "Zr1–C23": 2.49, "C15–C23": 1.43, "C21–C23": 1.42, "Zr1–C25": 2.52, "Zr1–C27": 2.47, "C25–C27": 1.43, "Zr1–C29": 2.47, "C27–C29": 1.42, "Zr1–C31": 2.5, "C29–C31": 1.43, "Zr1–C33": 2.54, "C25–C33": 1.41, "C31–C33": 1.42, "Zr1–Cl35": 2.6}, "bader_charge_e": -0.77, "bader_charges_e": {"Zr1": 1.83, "C2": -0.33, "C5": 0.01, "C7": 0.03, "C11": 0.03, "C15": -0.15, "C17": -0.16, "C19": -0.13, "C21": -0.14, "C23": -0.18, "C25": -0.14, "C27": -0.18, "C29": -0.15, "C31": -0.16, "C33": -0.12, "Cl35": -0.8}, "work_function_eV": {"clean": 4.21, "with_it": 3.38}, "moment_of_the_cell_μB": 0.7, "largest_move_of_a_slab_atom_Å": 0.15, "wavenumbers_cm-1": "248i 32 37 42 49 52 60 67 79 87 112 125 144 157 162 173 195 218 221 242 268 279 282 289 301 335 338 390 431 551 589 591 598 600 602 724 741 751 767 770 777 785 798 814 826 828 829 832 859 881 896 905 917 962 972 996 998 1000 1006 1010 1024 1045 1047 1054 1058 1116 1117 1241 1248 1264 1327 1347 1351 1353 1355 1357 1362 1410 1416 1417 1421 1423 1424 1425 1442 1470 1570 2917 2924 2927 2989 2993 3027 3029 3037 3109 3117 3133 3135 3135 3140 3149 3156 3162 3166", "structure_Å": "Zr1 0.00 0.00 4.37; C2 -1.27 1.42 2.76; H3 -1.35 0.51 2.15; H4 -0.43 2.09 2.50; C5 -2.44 1.98 3.28; H6 -3.23 2.77 1.68; C7 -3.66 1.14 3.52; H8 -3.70 0.80 4.57; H9 -3.69 0.26 2.86; H10 -4.57 1.73 3.34; C11 -2.42 3.33 3.93; H12 -3.38 3.85 3.77; H13 -1.62 3.97 3.52; H14 -2.28 3.24 5.02; C15 -0.57 -2.13 5.47; H16 -0.43 -2.24 6.54; C17 0.39 -2.46 4.47; H18 1.40 -2.83 4.64; C19 -0.22 -2.26 3.21; H20 0.25 -2.40 2.24; C21 -1.54 -1.79 3.42; H22 -2.25 -1.56 2.63; C23 -1.76 -1.69 4.82; H24 -2.69 -1.41 5.31; C25 0.51 2.26 5.35; H26 0.26 3.16 4.79; C27 -0.36 1.57 6.25; H28 -1.37 1.85 6.53; C29 0.37 0.46 6.77; H30 0.01 -0.24 7.51; C31 1.67 0.46 6.17; H32 2.46 -0.25 6.36; C33 1.75 1.59 5.32; H34 2.60 1.86 4.70; Cl35 1.74 0.20 2.45; Al(s) -3.64 3.07 0.12; Al(s) 1.26 0.10 0.07"}}, "notes": ["Whatever has over nine atoms other than H is in a wider cell than the rest. Each energy is taken against its own cell's clean slab."], "run_times": ["a search for a fragment's poses with the learned potential PET-MAD (175 atoms): 2,625 s on 16 vCPUs (Intel Xeon).", "a search for a step's saddles with the learned potential PET-MAD (175 atoms): 2,364 s on 16 vCPUs (Intel Xeon).", "rev-vdW-DF2 search for a saddle and its ends in our DFT code, with the learned potential PET-MAD choosing the steps, 2 runs (175 atoms): 4,673 to 12,862 s each on 16 vCPUs (Intel Xeon).", "rev-vdW-DF2 relaxation of a slab in our DFT code (140 atoms): 65 s on 16 vCPUs (AMD EPYC).", "rev-vdW-DF2 single point on a slab in our DFT code, with a search for lower electronic states, 3 runs (140 to 175 atoms): 97 to 800 s each on 16 vCPUs (Intel Xeon).", "r²SCAN+rVV10 single point on a slab in our DFT code, with a search for lower electronic states, 2 runs (140 to 175 atoms): 175 to 1,315 s each on 16 vCPUs (AMD EPYC, Intel Xeon).", "optB88-vdW single point on a slab in our DFT code, with a search for lower electronic states, 2 runs (140 to 175 atoms): 56 to 445 s each on 16 vCPUs (AMD EPYC, Intel Xeon).", "RPBE single point on a slab in our DFT code, with a search for lower electronic states, 2 runs (140 to 175 atoms): 41 to 310 s each on 16 vCPUs (AMD EPYC, Intel Xeon).", "searches for saddles and their ends with a learned potential, and not DFT (175 atoms): 11 s on one shared H100.", "rev-vdW-DF2 force constants of an adsorbate by finite differences in our DFT code, 6 runs (175 atoms): 2,476 to 3,590 s each on 16 vCPUs (AMD EPYC, Intel Xeon)."]}